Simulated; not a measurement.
{"formula": "C6H10Cl4CuN8", "space_group": "P2_1/c", "property": "band gap", "method": {"name": "HSE06, without phonons or spin–orbit coupling", "program": "dft", "known_error": "In our tests on 44 magnetic insulators of 3d metals, HSE06 missed the measured gap, mostly an edge of absorption, by 0.7 eV on average, and was usually too wide."}, "notes": ["The least direct gap is taken within one spin.", "HSE06's band edges were sought on its k-mesh, at points where the ground state's bands lie at or near their edges, and where its own levels pointed to a narrower gap. So a place that symmetry doesn't fix is usually taken from those bands, and is only rough.", "Excitations within a partly filled d shell can absorb light far below this gap.", "Coordinates of k are in the reciprocal axes of the conventional cell.", "The remaining notes are on the crystal's structure and ground state.", "r²SCAN+rVV10 can choose the wrong magnetic order, or give one to a crystal that really has none."], "caution": "The crystal's structure or ground state is in some doubt; see the notes after the results.", "structure": {"cell": {"a": 13.652, "b": 6.664, "c": 7.116, "beta": 97.52}, "sites": [["Cu", "2a", 0, 0, 0], ["C", "4e", 0.138, 0.1548, 0.5296], ["C", "4e", 0.2811, 0.5797, 0.1173], ["C", "4e", 0.3821, 0.5631, 0.052], ["N", "4e", 0.1255, 0.1501, 0.0479], ["N", "4e", 0.2123, 0.0727, 0.1296], ["N", "4e", 0.2311, 0.114, 0.5996], ["N", "4e", 0.2764, 0.2145, 0.1619], ["H", "4e", 0.085, 0.0458, 0.4677], ["H", "4e", 0.2332, 0.6857, 0.0324], ["H", "4e", 0.2872, 0.626, 0.2654], ["H", "4e", 0.3775, 0.5129, 0.9055], ["H", "4e", 0.431, 0.0348, 0.6437], ["Cl", "4e", 0.067, 0.7111, 0.294], ["Cl", "4e", 0.437, 0.6921, 0.564]], "relaxed_in": "r²SCAN+rVV10", "starting_structure": "a measured one from the Crystallography Open Database"}, "values": {"band_gap_eV": 3.17, "gap_type": "between opposite spins", "valence_top_at": "zone-boundary point k = (0.5, 0, 0)", "conduction_bottom_at": "near k = (0.33, 0.27, 0.13)", "least_direct_gap_eV": 3.62, "least_direct_gap_at": "Γ", "sizes_of_the_largest_moments_within_atomic_spheres_μB": {"Cu": 0.69}}, "ground_state": {"method": "r²SCAN+rVV10", "program": "dft", "energy_above_hull_meV_per_atom": 335, "band_gap_eV": 1.31, "magnetic_order": "ferromagnetic", "kind_of_order_is_decided_in_this_method": false}, "notes_on_the_results": {"notes": ["The valence top is in the majority spin, and the conduction bottom in the other.", "At their nearest, the two edges' k-points lie 0.28 Å⁻¹ apart.", "The remaining notes are on the crystal's structure and ground state.", "The magnetic order is undecided, since the lowest states are too close to rank with confidence."]}, "run_times": {"this_property": ["HSE06 single point with band energies (58 atoms, 12 k-points, bands at 8 k-points, spin-polarised): 2.5 min on 16 vCPUs (Intel Xeon)."]}}